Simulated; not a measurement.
{"formula": "Fe3Pt12Al", "space_group": "P4/mmm", "property": "magnetic ground state among collinear orders", "method": {"name": "r²SCAN", "program": "dft", "known_error": "On metals of V to Ni other than oxides and halides in our tests, it told rightly whether a magnet has a net moment or is an antiferromagnet in 82 of 96, made strong magnets' net moments 14% too large on average, and gave moments to 13 of 22 that have no magnetic order. Its competing phases and elements may have used any of our builds. Put on one zero, their energies agreed within 0.13 meV per atom in nine of ten, but about one magnetic run in fifty ended in another state."}, "notes": ["The moments are spins alone, and a site's is that within a sphere whose radius is about 0.4 of its atom's shortest bond.", "A label such as Fe1 counts that element's sites, in the structure's order.", "The values with spin–orbit coupling rest on a further run, with no atom moved and the spins started along c. All the others leave it out.", "r²SCAN puts the magnetic metals Cr, Fe and Co too low in energy beside many of their compounds, so one that has been made can seem unstable, most of all where that element is among its competing phases.", "Plain r²SCAN's moments in the antiferromagnetic metals that we tested were about right where the measured ones are large, but 1 to 2 μB too high where those are about 2 μB or less. Plain r²SCAN also gives moments, small or large, to many metals that have no magnetic order."], "caution": "Some of these results are doubtful; see the notes after them.", "structure": {"cell": {"a": 3.88, "c": 15.588}, "sites": [["Fe", "1a", 0, 0, 0], ["Fe", "2g", 0, 0, 0.2503], ["Pt", "1c", 0.5, 0.5, 0], ["Pt", "1d", 0.5, 0.5, 0.5], ["Pt", "2h", 0.5, 0.5, 0.2501], ["Pt", "4i", 0, 0.5, 0.1249], ["Pt", "4i", 0, 0.5, 0.3749], ["Al", "1b", 0, 0, 0.5]], "relaxed_in": "r²SCAN", "starting_structure": "a calculated one from the Alexandria database"}, "values": {"magnetic_order": "antiferromagnetic", "kind_of_order_is_decided_in_this_method": true, "net_moment_μB_per_formula_unit": 0.0, "site_moments_μB": {"Fe1": [3.61, -3.61], "Fe2": [3.62, -3.62], "Pt4": [0.16, -0.16, 0.0], "Pt5": [0.08, -0.08, 0.0]}, "with_spin_orbit": {"sizes_of_spin_moments_μB": {"Fe": 3.6, "Pt": {"from": 0.0, "to": 0.16}}}, "without_it_on_the_same_k_points": {"sizes_of_spin_moments_μB": {"Fe": 3.61, "Pt": {"from": 0.0, "to": 0.17}}}, "list_of_orders": [{"order": "spins opposed in all of the Fe1–Fe1 pairs at 3.89 Å, none of the Fe1–Fe2 pairs at 3.90 Å and all of the Fe2–Fe2 pairs at 7.73 Å", "energy_meV_per_magnetic_atom": -42}, {"order": "the ground state's order (spins opposed in half of the Fe1–Fe1 pairs at 3.89 Å, none of the Fe1–Fe2 pairs at 3.90 Å and none of the Fe2–Fe2 pairs at 7.73 Å)", "energy_meV_per_magnetic_atom": -40}, {"order": "spins opposed in half of the Fe1–Fe1 pairs at 3.89 Å, none of the Fe1–Fe2 pairs at 3.90 Å and all of the Fe2–Fe2 pairs at 7.73 Å", "energy_meV_per_magnetic_atom": -39}, {"order": "parallel spins", "energy_meV_per_magnetic_atom": 0}]}, "ground_state": {"method": "r²SCAN", "program": "dft", "energy_above_hull_meV_per_atom": 3}, "notes_on_the_results": {"notes": ["By their coarse meshes of k-points, the list's energies can be several meV off.", "Spins are opposed in half of the Fe1–Fe1 pairs at 3.88 Å and in half of the Fe2–Fe2 pairs at 3.88 Å. The spins form alternating (100) layers, 3.9 Å apart.", "This is the lowest state found from 15 collinear starts. The list's distances and energies, per Fe, are from rougher runs with fewer k-points, on the structure relaxed from parallel spins. With the two compared states relaxed and with the full k-points, this state lies 42 meV per Fe below parallel spins. The order that is lowest in the list ends 7.1 meV per Fe above this one. The list leaves out further states, from −39 up.", "In its magnetic order, a distortion strains the crystal by up to 0.5%, which is averaged out in the structure that is given."]}}